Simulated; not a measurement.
{"formula": "Sc4GaPSe2", "space_group": "P2/m", "property": "orbital make-up of the electronic states", "method": {"name": "r²SCAN, with Löwdin's projections of the states", "program": "our DFT code", "known_error": "In our tests on 61 crystals, our DFT code and VASP agreed within 0.05 eV on a centre and 1 point on a share nine times in ten, but another choice of orbitals often changes a share by 10 to 60% of itself, and typically moves a centre by 0.1 eV, or by 0.3 for an early metal's d and 0.7 for a metal's p."}, "notes": ["Our DFT code projects the states on free atoms' orbitals, made orthogonal by Löwdin's method, and our own script averages over energy, so counts and shares are approximate.", "A shell's centre is the mean energy of the middle 80% of its filled states, over all its element's atoms, and its marks are the means around their 10% and 90% points. Its count includes its share of the bonds, so a formally empty shell has one too.", "Energies are from the Fermi level, and states are counted down to −17 eV. A shell may have gaps between its marks, so its centre is a mean and needn't be a level. Weight in a distant band can pull a mark far out, and the centre too.", "Densities of states are of both spins, and are converged to about 5%, except beside narrow peaks and in dips. Those at the Fermi level are averaged over about 0.1 eV, so beside a steep edge they take in its tail.", "The rest of the states lies in shells that aren't named, such as most elements' outer s, or in no orbital, as between the atoms. Most metals' empty p shells aren't projected on, so their neighbours' counts and shares take in part of that weight.", "The d shell of Sc is wide enough to take in part of the neighbours' states, so its weight in the filled states and at the Fermi level can be too high.", "These states are calculated without spin–orbit coupling, which would split Se 4p."], "structure": {"cell": {"a": 6.696, "b": 3.768, "c": 6.77, "beta": 108.61}, "sites": [["Sc", "2m", 0.2581, 0, 0.77], ["Sc", "2n", 0.2517, 0.5, 0.2414], ["Ga", "1a", 0, 0, 0], ["P", "1e", 0.5, 0.5, 0], ["Se", "1f", 0, 0.5, 0.5], ["Se", "1g", 0.5, 0, 0.5]], "relaxed_in": "r²SCAN", "starting_structure": "a calculated one from the Alexandria database"}, "values": {"filled_shells": {"Sc 3d": {"electrons_per_atom": 1.8, "centre_eV": -2.6, "lower_mark_eV": -7.2, "upper_mark_eV": -0.5}, "Ga 4s": {"electrons_per_atom": 1.3, "centre_eV": -6.18, "lower_mark_eV": -7.1, "upper_mark_eV": -4.3}, "Ga 4p": {"electrons_per_atom": 2.6, "centre_eV": -1.39, "lower_mark_eV": -4.7, "upper_mark_eV": -0.5}, "P 3p": {"electrons_per_atom": 4.1, "centre_eV": -3.19, "lower_mark_eV": -4.8, "upper_mark_eV": -2.2}, "Se 4p": {"electrons_per_atom": 4.8, "centre_eV": -4.44, "lower_mark_eV": -5.8, "upper_mark_eV": -3.1}}, "states_at_the_fermi_level_per_eV_per_atom": 0.24, "mean_states_per_eV_per_atom_in_ranges_from_the_fermi_level": {"−1.5 to 0 eV": 0.47, "−0.3 to 0 eV": 0.26, "0 to 0.3 eV": 0.24, "0 to 1.5 eV": 0.49}, "shares_at_the_fermi_level_percent": {"Sc 3d": 71, "Ga 4p": 17, "Se 4p": 5, "P 3p": 2, "the rest": 4}, "states_at_the_fermi_level_per_eV_per_atom_of_its_element": {"Sc 3d": 0.34, "Ga 4s": 0.002, "Ga 4p": 0.32, "P 3p": 0.046, "Se 4p": 0.052}}, "ground_state": {"method": "r²SCAN", "program": "our DFT code", "energy_above_hull_meV_per_atom": 71, "magnetic_order": "none"}, "notes_on_the_results": {"notes": ["Within 1.5 eV of the Fermi level the density of states, per eV and atom and averaged over about 0.1 eV, is highest (0.91) at the upper end of that range. Within 1.5 eV of the Fermi level it is lowest (0.19) at the lower end of that range."]}, "run_times": {"this_property": ["Our DFT code, r²SCAN single point with density of states (8 atoms, 360 k-points, 1,870-point k-mesh for the density of states): 90 s on 16 vCPUs (Intel Xeon)."]}}